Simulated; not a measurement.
{"material": "amorphous SiO₂/largely crystalline HfO₂ with an oxide layer of 50% Mo and 50% Y", "family": "dipole layers between amorphous silica and largely crystalline hafnia", "design": {"dopant": "Y", "codopant": "Mo", "share": 50}, "added_cations_1e14_per_cm2": {"Mo": 3.63, "Y": 3.63}, "method": "Learned potentials made this structure. NEP89 quenched the two films, and PET-MAD relaxed them, and then, with every mass set to 25 u, melted the middle of the stack at 5000 K, held it at 3200 K for 4.5 ps, cooled it to 1400 K in 9 ps and then to 100 K, and relaxed it. r²SCAN at 500 eV (PAW, Γ point, dipole correction) then relaxed it for up to 12 steps, towards 0.12 eV/Å. Atoms tagged 0 stayed where the potentials put them, and those tagged 2 moved as one body. The undoped stacks' and crystalline oxides' values were calculated beforehand in the DFT code, with the same PAW files. A threshold shift is the vacuum step of a blank, which is the same stack with a layer of HfO₂, less this stack's.", "check_against_measurements": "This method missed its check: for six elements, differences between mean shifts were 0.32 V off, where 0.25 was allowed and predicting no change gives 0.44. That supports a large change's direction, and not its size. The other quantities are unchecked. No measured shift was compared for Mo. Measured with Y alone, in other stacks: −0.14 V for 0.1 nm of its oxide, and −0.22 V for 0.7 nm (Zheng et al., IEEE Transactions on Electron Devices, 2022).", "limits": "There is no silicon channel, gate metal or fixed charge, and the layer was put at the interface by hand. The potentials have no explicit long-range electrostatics. PET-MAD's energies favour large dipoles more than r²SCAN's do, so it probably exaggerates differences between layers. The slab's free faces can set its gap. The melt's height is fixed by an assumed volume for each oxide, which the added thickness mostly repeats.", "note": "This is one small glass. Its step scatters from glass to glass by 0.6 to 1.2 V, depending on the layer, so only the mean of many is a prediction. A state's shares are as the DFT code divides it among the atoms, and another division would give other shares.", "zero_of_the_shifts": "The blank only adds HfO₂ to HfO₂, which should shift nothing, yet its vacuum step lies 0.26 ± 0.05 V from that of the stack with no layer, for an unknown cause. So the zero of these shifts is unsure by about that much, and those from the blank were mostly more negative than the measured ones. This layer's mean shift is negative from the blank and positive from the stack with no layer, so the calculation doesn't show which way it moves a threshold.", "threshold_shift_of_all_cells_V": {"mean": -0.226, "standard_error": 0.074, "cells": 128, "mean_from_the_stack_with_no_layer": 0.039}, "r2SCAN": {"vacuum_step_hafnia_less_silica_eV": -0.317, "slab_gap_eV": 2.003, "highest_filled_state_shares": {"O": 0.95, "Si": 0.0, "Hf": 0.05, "Y": 0.0, "Mo": 0.0}, "lowest_empty_state_shares": {"O": 0.37, "Si": 0.01, "Hf": 0.02, "Y": 0.01, "Mo": 0.59}, "threshold_shift_V": -0.431, "largest_force_left_eV_per_angstrom": 0.05, "dopants": {"Mo": {"effective_coordination_number": 4.46, "oxygen_bond_angstrom": 1.816, "share_of_its_oxygens_on_Si": 0.21, "share_of_its_oxygens_on_Hf": 0.42}, "Y": {"effective_coordination_number": 5.45, "oxygen_bond_angstrom": 2.254, "share_of_its_oxygens_on_Si": 0.3, "share_of_its_oxygens_on_Hf": 0.5}}, "Si_O_Si_bridges": 43, "oxygens_on_one_Si": 10, "O_O_bonds": 0}, "structure_from_the_learned_potentials": {"cell_angstrom": [10.5, 10.5, 30.0], "elements": "O Si Si O Si Si O O O O O O O O Si Si O Si O O Si O Si O O O O O O O O O Si Si Si Si O Si O O O O O O O O O Si Si Si O O Si O Si Si Si O O Si O Si O O O O O O O O Si O O O O Hf O Hf Hf O O Hf O O Hf O O O O O O O O O Hf O O O O Hf Hf O Hf Hf Hf O O Hf O Hf O O Hf Hf Hf O Hf O Hf Hf O Hf O O O O O O O O O O O O Hf O O Hf O O Hf Hf O O O O O O O O O O O Y Y O O Mo O Y Y Mo O O O O Mo O Mo O", "tags": "00111101010010011110101010000111100000111001111110000100010111100000100121211221211121122222111212121221122221222221121211111112212111122221121211111111111111111111111111", "positions_angstrom": [[3.792, 8.636, 7.643], [7.759, 6.128, 5.91], [9.667, 1.228, 9.464], [5.27, 9.277, 12.225], [10.362, 8.818, 8.869], [1.428, 10.215, 10.865], [2.529, 9.743, 5.713], [4.461, 5.125, 9.871], [0.84, 8.974, 7.517], [9.598, 7.388, 8.953], [9.82, 1.981, 8.045], [0.315, 0.647, 6.025], [0.815, 8.878, 10.186], [5.934, 2.507, 5.619], [5.158, 8.145, 8.384], [5.791, 0.258, 11.788], [9.209, 0.64, 14.174], [3.17, 1.176, 9.08], [4.629, 1.369, 11.964], [5.305, 6.587, 8.001], [9.185, 7.021, 16.103], [7.894, 6.068, 7.521], [5.381, 5.047, 11.222], [7.062, 10.428, 5.573], [6.406, 2.955, 9.569], [6.581, 5.103, 5.461], [7.075, 1.338, 7.771], [5.059, 8.904, 5.336], [7.426, 7.683, 5.5], [5.124, 8.291, 9.948], [3.117, 7.829, 11.628], [6.266, 0.39, 10.222], [7.752, 3.611, 10.206], [0.003, 4.905, 6.048], [1.467, 10.311, 6.798], [2.9, 5.617, 5.842], [6.392, 8.9, 7.641], [5.436, 4.038, 5.927], [4.474, 3.969, 12.079], [5.355, 6.525, 11.913], [8.709, 2.252, 10.377], [0.161, 3.307, 5.895], [8.515, 2.015, 5.722], [6.924, 4.528, 11.307], [1.37, 10.224, 12.448], [0.475, 1.055, 10.455], [3.113, 2.504, 10.079], [7.659, 1.096, 14.137], [6.092, 1.47, 9.015], [7.073, 1.446, 6.153], [10.377, 5.223, 7.647], [4.625, 1.343, 8.351], [3.629, 8.592, 6.007], [8.709, 4.757, 9.58], [6.535, 8.962, 6.002], [9.963, 1.967, 6.425], [4.356, 5.309, 8.266], [1.077, 5.695, 11.284], [9.2, 5.596, 5.327], [3.614, 2.583, 11.638], [2.891, 10.477, 10.161], [4.718, 7.97, 11.465], [9.366, 10.144, 9.044], [1.372, 5.433, 5.374], [4.016, 4.548, 5.255], [2.956, 5.472, 7.468], [5.168, 4.098, 7.542], [2.117, 0.875, 7.872], [8.96, 7.858, 14.774], [3.246, 7.139, 5.435], [9.157, 5.873, 8.5], [7.04, 0.524, 12.753], [4.332, 7.513, 24.745], [9.3, 6.734, 19.084], [0.834, 10.327, 24.7], [4.482, 2.772, 19.342], [4.314, 9.214, 21.137], [0.834, 3.708, 23.21], [4.334, 8.959, 23.222], [4.213, 6.395, 20.584], [6.086, 5.122, 22.728], [2.624, 5.268, 20.649], [7.724, 6.726, 21.059], [5.828, 4.359, 18.803], [4.333, 3.707, 23.212], [4.567, 7.116, 16.755], [0.83, 3.92, 21.124], [6.086, 10.372, 22.738], [0.833, 5.073, 24.685], [7.831, 10.327, 24.699], [7.836, 5.074, 24.685], [2.584, 5.121, 22.729], [7.195, 3.169, 16.943], [6.374, 9.442, 19.011], [0.52, 7.842, 18.936], [7.831, 2.269, 24.741], [7.785, 6.399, 16.653], [7.831, 7.514, 24.743], [4.291, 2.082, 14.966], [6.083, 6.369, 24.315], [5.86, 10.474, 20.533], [4.332, 2.267, 24.743], [0.834, 8.961, 23.225], [6.04, 5.747, 17.221], [0.805, 2.672, 19.379], [2.584, 2.593, 22.927], [9.584, 7.846, 22.933], [7.834, 8.96, 23.224], [9.582, 10.373, 22.743], [6.022, 5.556, 20.613], [6.083, 7.846, 22.932], [2.583, 10.374, 22.74], [9.583, 6.368, 24.315], [9.582, 1.126, 24.324], [2.583, 6.369, 24.315], [9.455, 1.577, 19.515], [9.572, 5.388, 20.599], [0.834, 2.269, 24.739], [9.791, 0.001, 20.652], [6.083, 1.122, 24.322], [6.311, 1.832, 19.909], [7.784, 8.103, 19.554], [0.977, 6.424, 20.377], [2.522, 5.85, 13.71], [2.17, 8.219, 15.569], [2.664, 3.841, 19.204], [2.232, 9.12, 18.753], [9.582, 2.594, 22.929], [4.338, 10.325, 24.696], [4.794, 2.098, 17.362], [4.334, 5.073, 24.685], [4.459, 3.873, 21.093], [0.792, 9.058, 21.031], [9.854, 4.127, 19.065], [2.899, 1.219, 16.394], [9.584, 5.121, 22.727], [6.082, 2.594, 22.928], [7.832, 3.708, 23.21], [2.584, 7.847, 22.933], [3.955, 0.977, 20.032], [2.582, 10.09, 20.518], [2.583, 1.124, 24.322], [7.845, 9.558, 21.106], [0.834, 7.513, 24.744], [1.872, 1.703, 17.955], [3.67, 9.926, 16.853], [0.522, 7.757, 13.114], [1.442, 0.679, 15.13], [7.836, 4.138, 20.941], [2.005, 3.617, 15.753], [2.079, 6.886, 17.865], [5.359, 4.389, 15.681], [10.163, 5.651, 15.925], [0.656, 1.569, 13.301], [7.932, 2.987, 19.032], [10.248, 3.501, 14.06], [1.138, 1.081, 20.628], [6.005, 2.429, 15.863], [9.986, 2.85, 16.762], [0.133, 9.188, 14.823], [3.651, 4.093, 14.313], [1.76, 6.773, 12.398], [9.515, 9.27, 19.125], [10.212, 8.015, 16.922], [6.766, 0.714, 15.522], [2.455, 2.714, 12.733], [0.218, 3.945, 15.683], [7.139, 2.672, 14.251], [3.094, 8.158, 17.036], [6.359, 6.764, 18.915]]}, "structure_after_r2SCAN": {"cell_angstrom": [10.5, 10.5, 30.0], "elements": "O Si Si O Si Si O O O O O O O O Si Si O Si O O Si O Si O O O O O O O O O Si Si Si Si O Si O O O O O O O O O Si Si Si O O Si O Si Si Si O O Si O Si O O O O O O O O Si O O O O Hf O Hf Hf O O Hf O O Hf O O O O O O O O O Hf O O O O Hf Hf O Hf Hf Hf O O Hf O Hf O O Hf Hf Hf O Hf O Hf Hf O Hf O O O O O O O O O O O O Hf O O Hf O O Hf Hf O O O O O O O O O O O Y Y O O Mo O Y Y Mo O O O O Mo O Mo O", "tags": "00111101010010011110101010000111100000111001111110000100010111100000100121211221211121122222111212121221122221222221121211111112212111122221121211111111111111111111111111", "positions_angstrom": [[3.792, 8.636, 7.643], [7.759, 6.128, 5.91], [9.642, 1.239, 9.464], [5.169, 9.304, 12.218], [10.345, 8.827, 8.856], [1.402, 10.24, 10.868], [2.529, 9.743, 5.713], [4.436, 5.14, 9.867], [0.84, 8.974, 7.517], [9.571, 7.41, 8.916], [9.82, 1.981, 8.045], [0.315, 0.647, 6.025], [0.801, 8.894, 10.177], [5.934, 2.507, 5.619], [5.158, 8.145, 8.384], [5.705, 0.288, 11.809], [9.118, 0.982, 14.027], [3.164, 1.195, 9.077], [4.518, 1.375, 11.927], [5.305, 6.587, 8.001], [9.152, 7.311, 15.885], [7.894, 6.068, 7.521], [5.344, 5.074, 11.229], [7.062, 10.428, 5.573], [6.392, 2.963, 9.566], [6.581, 5.103, 5.461], [7.075, 1.338, 7.771], [5.059, 8.904, 5.336], [7.426, 7.683, 5.5], [5.159, 8.298, 9.944], [3.049, 7.881, 11.476], [6.242, 0.412, 10.25], [7.724, 3.632, 10.209], [0.003, 4.905, 6.048], [1.467, 10.311, 6.798], [2.9, 5.617, 5.842], [6.392, 8.9, 7.641], [5.436, 4.038, 5.927], [4.454, 3.975, 12.055], [5.261, 6.548, 11.922], [8.685, 2.264, 10.369], [0.161, 3.307, 5.895], [8.515, 2.015, 5.722], [6.896, 4.582, 11.277], [1.285, 10.244, 12.45], [0.449, 1.07, 10.45], [3.092, 2.544, 10.028], [7.559, 1.35, 14.096], [6.088, 1.47, 9.024], [7.073, 1.446, 6.153], [10.377, 5.223, 7.647], [4.625, 1.343, 8.351], [3.629, 8.592, 6.007], [8.693, 4.754, 9.565], [6.535, 8.962, 6.002], [9.963, 1.967, 6.425], [4.356, 5.309, 8.266], [0.866, 5.913, 10.686], [9.2, 5.596, 5.327], [3.561, 2.626, 11.604], [2.86, 10.507, 10.166], [4.658, 7.996, 11.439], [9.357, 10.154, 9.033], [1.372, 5.433, 5.374], [4.016, 4.548, 5.255], [2.956, 5.472, 7.468], [5.168, 4.098, 7.542], [2.117, 0.875, 7.872], [8.973, 8.225, 14.6], [3.246, 7.139, 5.435], [9.157, 5.873, 8.5], [6.887, 0.586, 12.827], [4.383, 7.655, 24.584], [9.357, 6.839, 18.903], [0.885, 10.469, 24.539], [4.539, 2.898, 19.23], [4.371, 9.344, 20.978], [0.885, 3.849, 23.049], [4.385, 9.101, 23.062], [4.258, 6.502, 20.392], [6.137, 5.264, 22.568], [2.676, 5.377, 20.491], [7.788, 6.856, 20.898], [5.823, 4.488, 18.702], [4.384, 3.848, 23.051], [4.611, 7.259, 16.647], [0.853, 4.056, 20.959], [6.136, 10.514, 22.578], [0.884, 5.215, 24.524], [7.882, 10.469, 24.538], [7.887, 5.216, 24.524], [2.635, 5.263, 22.568], [7.051, 3.778, 16.71], [6.414, 9.543, 18.848], [0.568, 7.949, 18.742], [7.882, 2.411, 24.58], [7.749, 6.727, 16.44], [7.882, 7.656, 24.583], [4.188, 2.34, 14.822], [6.133, 6.511, 24.154], [5.917, 10.592, 20.36], [4.382, 2.409, 24.582], [0.885, 9.103, 23.064], [6.12, 5.843, 17.066], [0.838, 2.793, 19.238], [2.635, 2.734, 22.767], [9.635, 7.988, 22.772], [7.884, 9.102, 23.063], [9.633, 10.515, 22.582], [6.079, 5.678, 20.459], [6.133, 7.988, 22.771], [2.634, 10.515, 22.58], [9.634, 6.51, 24.154], [9.633, 1.268, 24.163], [2.634, 6.511, 24.154], [9.471, 1.717, 19.376], [9.62, 5.492, 20.417], [0.884, 2.411, 24.579], [9.838, 0.124, 20.484], [6.134, 1.264, 24.161], [6.372, 1.946, 19.698], [7.841, 8.22, 19.385], [1.044, 6.534, 20.172], [2.19, 5.769, 13.174], [2.272, 8.257, 15.299], [2.706, 3.921, 19.065], [2.307, 9.195, 18.579], [9.633, 2.736, 22.769], [4.388, 10.467, 24.536], [4.796, 2.3, 17.193], [4.385, 5.215, 24.524], [4.491, 3.99, 20.956], [0.844, 9.182, 20.866], [9.908, 4.238, 18.852], [2.855, 1.343, 16.213], [9.635, 5.263, 22.567], [6.132, 2.736, 22.768], [7.883, 3.85, 23.05], [2.635, 7.989, 22.772], [3.998, 1.074, 19.819], [2.639, 10.189, 20.358], [2.634, 1.266, 24.162], [7.894, 9.68, 20.936], [0.884, 7.655, 24.583], [1.777, 1.847, 17.716], [3.613, 10.061, 16.618], [0.322, 7.759, 12.769], [1.404, 0.812, 14.954], [7.89, 4.253, 20.714], [1.774, 3.83, 15.594], [2.079, 6.986, 17.612], [5.171, 4.675, 15.435], [10.026, 5.892, 15.576], [0.516, 1.715, 13.173], [7.968, 3.12, 18.763], [10.152, 3.71, 13.757], [1.19, 1.184, 20.438], [5.878, 2.806, 15.708], [9.645, 3.086, 16.427], [0.34, 9.249, 14.545], [3.419, 4.299, 14.189], [1.533, 6.844, 11.942], [9.57, 9.387, 18.962], [10.275, 8.16, 16.731], [6.767, 1.106, 15.556], [2.352, 2.8, 12.625], [-0.001, 4.159, 15.415], [6.964, 2.904, 14.052], [3.126, 8.256, 16.84], [6.449, 6.844, 18.746]]}, "run_times": ["melt and quench of 2 cells with the learned potential PET-MAD, 64 runs (170 atoms): 2,051 to 5,493 s each on 4 vCPUs (AMD EPYC, Intel Xeon).", "r²SCAN relaxation, 128 runs (170 atoms): 131 to 1,350 s each on 16 vCPUs (AMD EPYC, Intel Xeon).", "HSE06 single point, 4 runs (170 atoms): 487 to 845 s each on 16 vCPUs (AMD EPYC, Intel Xeon)."]}